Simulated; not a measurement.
{"material": "amorphous SiO₂/largely crystalline HfO₂ with an oxide layer of 75% Rb and 25% Y", "family": "dipole layers between amorphous silica and largely crystalline hafnia", "design": {"dopant": "Rb", "codopant": "Y", "share": 25}, "added_cations_1e14_per_cm2": {"Rb": 5.44, "Y": 1.81}, "method": "Learned potentials made this structure. NEP89 quenched the two films, and PET-MAD relaxed them, and then, with every mass set to 25 u, melted the middle of the stack at 5000 K, held it at 3200 K for 4.5 ps, cooled it to 1400 K in 9 ps and then to 100 K, and relaxed it. r²SCAN at 500 eV (PAW, Γ point, dipole correction) then relaxed it for up to 12 steps, towards 0.12 eV/Å. Atoms tagged 0 stayed where the potentials put them, and those tagged 2 moved as one body. The undoped stacks' and crystalline oxides' values were calculated beforehand in the DFT code, with the same PAW files. A threshold shift is the vacuum step of a blank, which is the same stack with a layer of HfO₂, less this stack's.", "check_against_measurements": "This method missed its check: for six elements, differences between mean shifts were 0.32 V off, where 0.25 was allowed and predicting no change gives 0.44. That supports a large change's direction, and not its size. The other quantities are unchecked. No measured shift was compared for Rb. Measured with Y alone, in other stacks: −0.14 V for 0.1 nm of its oxide, and −0.22 V for 0.7 nm (Zheng et al., IEEE Transactions on Electron Devices, 2022).", "limits": "There is no silicon channel, gate metal or fixed charge, and the layer was put at the interface by hand. The potentials have no explicit long-range electrostatics. PET-MAD's energies favour large dipoles more than r²SCAN's do, so it probably exaggerates differences between layers. The slab's free faces can set its gap. The melt's height is fixed by an assumed volume for each oxide, which the added thickness mostly repeats.", "note": "This is one small glass. Its step scatters from glass to glass by 0.6 to 1.2 V, depending on the layer, so only the mean of many is a prediction. A state's shares are as the DFT code divides it among the atoms, and another division would give other shares.", "zero_of_the_shifts": "The blank only adds HfO₂ to HfO₂, which should shift nothing, yet its vacuum step lies 0.26 ± 0.05 V from that of the stack with no layer, for an unknown cause. So the zero of these shifts is unsure by about that much, and those from the blank were mostly more negative than the measured ones.", "threshold_shift_of_all_cells_V": {"mean": -1.668, "standard_error": 0.107, "cells": 122, "mean_from_the_stack_with_no_layer": -1.406}, "r2SCAN": {"vacuum_step_hafnia_less_silica_eV": 1.808, "slab_gap_eV": 1.741, "highest_filled_state_shares": {"O": 0.92, "Si": 0.0, "Hf": 0.07, "Rb": 0.01, "Y": 0.0}, "lowest_empty_state_shares": {"O": 0.68, "Si": 0.27, "Hf": 0.0, "Rb": 0.05, "Y": 0.0}, "threshold_shift_V": -3.51, "largest_force_left_eV_per_angstrom": 0.106, "dopants": {"Rb": {"effective_coordination_number": 5.03, "oxygen_bond_angstrom": 2.892, "share_of_its_oxygens_on_Si": 0.6, "share_of_its_oxygens_on_Hf": 0.4}, "Y": {"effective_coordination_number": 3.91, "oxygen_bond_angstrom": 2.172, "share_of_its_oxygens_on_Si": 0.25, "share_of_its_oxygens_on_Hf": 0.75}}, "Si_O_Si_bridges": 46, "oxygens_on_one_Si": 4, "O_O_bonds": 0}, "structure_from_the_learned_potentials": {"cell_angstrom": [10.5, 10.5, 29.0], "elements": "O O O O O Si Si Si Si O Si Si O O O O O O O O Si Si O O Si Si O O O O Si O O Si Si O O Si O O Si Si Si Si O Si O O O O O O Si Si O O O Si O O O O O Si O O O O O Si O O Hf O Hf Hf Hf Hf O O O O O O O O O O O Hf O O O O O O O O O O O O O O Hf Hf Hf O O O O O Hf Hf Hf O O O O O Hf Hf Hf Hf Hf Hf O Hf O Hf Hf O O O O O Hf Hf O O Hf O O O O Rb O Y O O Y Rb O Rb Rb Rb Rb O", "tags": "01101001111001001110010101100011110000111111101110000111000000000011100122111121112121122122212112121221121221212121121212212222112211112122211211111111111111", "positions_angstrom": [[1.5, 6.109, 8.433], [0.213, 1.748, 11.568], [1.42, 10.047, 11.464], [9.453, 1.032, 5.106], [9.862, 7.39, 12.97], [4.208, 8.184, 6.112], [9.647, 2.476, 5.901], [10.25, 5.894, 13.255], [2.865, 6.456, 13.072], [3.568, 9.347, 10.242], [6.795, 4.26, 9.272], [3.072, 6.487, 8.3], [7.533, 4.379, 7.803], [9.512, 5.253, 14.558], [8.498, 3.562, 5.488], [2.8, 2.696, 7.426], [2.096, 1.436, 9.661], [2.845, 1.646, 12.173], [4.206, 5.908, 12.174], [9.347, 2.106, 7.464], [7.524, 4.675, 6.216], [9.338, 4.883, 10.515], [7.769, 8.031, 7.545], [5.45, 2.618, 12.024], [6.704, 9.218, 7.575], [0.305, 7.061, 8.79], [9.758, 4.839, 12.042], [3.265, 4.152, 5.341], [8.193, 6.123, 5.832], [9.105, 8.671, 5.305], [1.679, 1.111, 11.189], [7.995, 1.879, 11.513], [9.252, 0.702, 9.619], [6.426, 1.879, 10.97], [9.963, 10.041, 5.618], [0.976, 9.902, 5.098], [5.645, 8.907, 6.39], [2.952, 1.328, 8.29], [5.815, 0.383, 10.772], [3.419, 6.546, 14.553], [4.145, 5.291, 10.673], [2.158, 8.723, 10.873], [9.399, 1.978, 10.645], [3.829, 2.963, 12.318], [9.791, 6.227, 9.736], [2.338, 2.895, 5.869], [9.652, 3.397, 9.901], [3.468, 6.518, 9.858], [5.436, 5.004, 9.738], [3.351, 7.867, 7.465], [0.69, 3.065, 5.737], [9.98, 10.101, 7.24], [4.397, 5.188, 5.979], [4.868, 10.124, 9.662], [5.893, 9.072, 8.984], [3.417, 3.862, 10.972], [5.934, 4.643, 5.776], [2.359, 10.478, 5.714], [3.961, 5.355, 7.548], [3.424, 9.337, 5.292], [2.252, 0.192, 7.346], [2.692, 1.472, 5.119], [4.458, 0.77, 8.554], [8.807, 7.499, 6.438], [10.143, 7.243, 7.302], [4.354, 6.725, 5.365], [1.027, 8.222, 9.734], [7.721, 4.944, 10.422], [6.557, 2.672, 9.553], [9.003, 0.622, 8.022], [7.481, 0.161, 7.592], [2.464, 7.795, 12.153], [4.105, 5.085, 23.473], [5.255, 3.334, 23.898], [8.182, 8.503, 19.763], [5.691, 3.3, 18.285], [0.346, 6.962, 18.794], [0.682, 10.276, 18.166], [0.005, 3.344, 23.902], [1.714, 10.265, 20.208], [1.414, 5.214, 18.407], [9.482, 3.548, 19.498], [2.813, 3.341, 23.848], [9.727, 3.13, 16.735], [5.575, 5.085, 22.084], [4.242, 3.453, 19.794], [9.453, 6.819, 20.252], [5.574, 8.587, 22.081], [0.001, 10.342, 23.896], [5.697, 10.282, 18.223], [8.059, 10.341, 23.847], [8.101, 8.591, 21.89], [5.576, 1.588, 22.079], [7.285, 10.352, 20.138], [2.81, 10.338, 23.844], [9.765, 1.016, 18.787], [1.849, 1.514, 18.237], [2.854, 1.593, 21.889], [9.378, 5.871, 17.879], [2.852, 8.592, 21.884], [4.522, 1.599, 18.15], [5.252, 10.337, 23.894], [5.25, 6.835, 23.896], [6.888, 6.837, 20.248], [5.542, 6.858, 18.637], [1.44, 10.343, 22.371], [3.175, 1.599, 19.746], [8.103, 5.089, 21.892], [0.001, 6.84, 23.898], [0.611, 10.446, 16.268], [8.058, 6.844, 23.847], [4.45, 8.514, 18.188], [6.693, 3.337, 22.372], [8.297, 1.81, 19.761], [1.443, 3.344, 22.373], [4.26, 10.334, 19.942], [6.94, 8.414, 18.227], [8.105, 1.593, 21.891], [6.958, 3.439, 20.224], [8.062, 3.341, 23.849], [2.983, 5.08, 19.732], [4.102, 8.586, 23.47], [9.353, 8.59, 23.475], [8.318, 5.15, 19.749], [6.689, 6.837, 22.372], [9.356, 5.09, 23.476], [2.808, 6.842, 23.84], [4.108, 1.587, 23.472], [1.703, 6.878, 20.314], [0.734, 3.245, 18.059], [6.691, 10.338, 22.372], [0.324, 8.592, 22.085], [4.252, 5.344, 17.958], [5.789, 3.778, 16.272], [9.742, 8.77, 18.555], [4.196, 6.805, 20.103], [9.356, 1.592, 23.476], [3.098, 8.635, 19.763], [0.326, 1.596, 22.085], [2.854, 5.087, 21.887], [1.438, 6.841, 22.369], [7.057, 1.757, 18.21], [1.747, 8.407, 18.192], [0.324, 5.091, 22.083], [6.921, 5.144, 18.231], [1.03, 8.08, 15.298], [1.427, 5.642, 13.159], [8.411, 4.678, 16.437], [2.082, 3.532, 16.527], [5.764, 10.358, 16.382], [3.727, 4.63, 15.837], [3.393, 0.904, 15.735], [3.718, 3.548, 13.766], [0.627, 2.717, 14.415], [6.696, 4.989, 13.289], [8.62, 8.775, 11.195], [8.374, 0.526, 16.078], [1.74, 3.314, 20.179]]}, "structure_after_r2SCAN": {"cell_angstrom": [10.5, 10.5, 29.0], "elements": "O O O O O Si Si Si Si O Si Si O O O O O O O O Si Si O O Si Si O O O O Si O O Si Si O O Si O O Si Si Si Si O Si O O O O O O Si Si O O O Si O O O O O Si O O O O O Si O O Hf O Hf Hf Hf Hf O O O O O O O O O O O Hf O O O O O O O O O O O O O O Hf Hf Hf O O O O O Hf Hf Hf O O O O O Hf Hf Hf Hf Hf Hf O Hf O Hf Hf O O O O O Hf Hf O O Hf O O O O Rb O Y O O Y Rb O Rb Rb Rb Rb O", "tags": "01101001111001001110010101100011110000111111101110000111000000000011100122111121112121122122212112121221121221212121121212212222112211112122211211111111111111", "positions_angstrom": [[1.5, 6.109, 8.433], [0.251, 1.803, 11.58], [1.495, 10.15, 11.469], [9.453, 1.032, 5.106], [10.356, 7.618, 12.467], [4.208, 8.184, 6.112], [9.647, 2.476, 5.901], [10.608, 6.166, 13.023], [3.144, 6.653, 12.996], [3.559, 9.409, 10.159], [6.872, 4.289, 9.305], [3.072, 6.487, 8.3], [7.533, 4.379, 7.803], [9.847, 5.794, 14.388], [8.498, 3.562, 5.488], [2.8, 2.696, 7.426], [2.122, 1.502, 9.664], [2.886, 1.841, 12.175], [4.481, 6.096, 12.111], [9.347, 2.106, 7.464], [7.524, 4.675, 6.216], [9.43, 4.907, 10.517], [7.769, 8.031, 7.545], [5.521, 2.573, 12.017], [6.704, 9.218, 7.575], [0.321, 7.093, 8.799], [10.023, 4.954, 11.98], [3.265, 4.152, 5.341], [8.193, 6.123, 5.832], [9.105, 8.671, 5.305], [1.74, 1.217, 11.22], [8.047, 1.878, 11.508], [9.284, 0.719, 9.609], [6.483, 1.874, 10.951], [9.963, 10.041, 5.618], [0.976, 9.902, 5.098], [5.645, 8.907, 6.39], [2.952, 1.328, 8.29], [5.887, 0.375, 10.721], [3.682, 6.926, 14.452], [4.319, 5.419, 10.658], [2.167, 8.81, 10.856], [9.453, 1.997, 10.641], [3.961, 3.102, 12.316], [9.768, 6.234, 9.66], [2.338, 2.895, 5.869], [9.709, 3.41, 9.887], [3.513, 6.553, 9.832], [5.562, 5.148, 9.653], [3.351, 7.867, 7.465], [0.69, 3.065, 5.737], [9.98, 10.101, 7.24], [4.397, 5.188, 5.979], [4.889, 10.133, 9.648], [5.886, 9.056, 8.964], [3.612, 3.989, 10.955], [5.934, 4.643, 5.776], [2.359, 10.478, 5.714], [3.961, 5.355, 7.548], [3.424, 9.337, 5.292], [2.252, 0.192, 7.346], [2.692, 1.472, 5.119], [4.458, 0.77, 8.554], [8.807, 7.499, 6.438], [10.143, 7.243, 7.302], [4.354, 6.725, 5.365], [1.074, 8.266, 9.696], [7.806, 4.886, 10.498], [6.582, 2.703, 9.552], [9.003, 0.622, 8.022], [7.481, 0.161, 7.592], [2.697, 7.966, 12.1], [4.854, 5.872, 23.359], [6.004, 4.12, 23.784], [8.904, 9.28, 19.663], [6.39, 4.056, 18.236], [1.065, 7.726, 18.684], [1.39, 11.021, 18.039], [0.754, 4.13, 23.788], [2.441, 11.03, 20.07], [2.115, 5.963, 18.302], [10.182, 4.339, 19.406], [3.562, 4.128, 23.734], [10.382, 3.87, 16.681], [6.324, 5.872, 21.97], [4.952, 4.218, 19.704], [10.184, 7.588, 20.135], [6.323, 9.373, 21.967], [0.75, 11.129, 23.783], [6.428, 11.046, 18.114], [8.808, 11.128, 23.733], [8.85, 9.377, 21.776], [6.325, 2.375, 21.965], [8.01, 11.14, 19.993], [3.559, 11.125, 23.73], [10.495, 1.813, 18.666], [2.553, 2.247, 18.122], [3.603, 2.38, 21.775], [10.074, 6.664, 17.734], [3.601, 9.379, 21.771], [5.228, 2.375, 18.027], [6.001, 11.124, 23.78], [5.999, 7.622, 23.782], [7.621, 7.619, 20.121], [6.256, 7.632, 18.528], [2.189, 11.13, 22.257], [3.882, 2.349, 19.636], [8.852, 5.876, 21.778], [0.75, 7.626, 23.784], [1.273, 11.114, 16.122], [8.807, 7.63, 23.733], [5.162, 9.281, 18.054], [7.443, 4.124, 22.258], [9.01, 2.577, 19.653], [2.192, 4.13, 22.259], [4.994, 11.1, 19.804], [7.658, 9.193, 18.125], [8.854, 2.379, 21.777], [7.674, 4.215, 20.096], [8.811, 4.128, 23.735], [3.686, 5.85, 19.634], [4.852, 9.373, 23.356], [10.102, 9.377, 23.361], [9.026, 5.942, 19.656], [7.438, 7.624, 22.259], [10.105, 5.876, 23.362], [3.558, 7.629, 23.726], [4.857, 2.374, 23.359], [2.438, 7.659, 20.182], [1.392, 3.968, 18.028], [7.44, 11.125, 22.258], [1.073, 9.379, 21.971], [4.939, 6.082, 17.857], [6.461, 4.511, 16.154], [10.456, 9.548, 18.456], [4.928, 7.576, 19.979], [10.106, 2.379, 23.362], [3.816, 9.405, 19.645], [1.075, 2.383, 21.971], [3.603, 5.874, 21.773], [2.188, 7.628, 22.255], [7.775, 2.544, 18.091], [2.46, 9.168, 18.058], [1.073, 5.878, 21.969], [7.598, 5.916, 18.13], [1.405, 8.651, 15.166], [1.753, 5.775, 13.009], [9.032, 5.39, 16.399], [2.681, 4.205, 16.446], [6.52, 11.096, 16.257], [4.305, 5.274, 15.871], [4.047, 1.492, 15.686], [3.996, 3.785, 13.718], [1.208, 3.169, 14.476], [7.028, 4.528, 13.49], [8.403, 9.025, 11.635], [9.08, 1.356, 15.984], [2.453, 4.074, 20.051]]}, "run_times": ["melt and quench of 2 cells with the learned potential PET-MAD, 64 runs (158 atoms): 3,027 to 5,849 s each on 4 vCPUs (AMD EPYC).", "r²SCAN relaxation, 123 runs (158 atoms): 144 to 1,060 s each on 16 vCPUs (AMD EPYC, Intel Xeon).", "HSE06 single point, 4 runs (158 atoms): 428 to 952 s each on 16 vCPUs (AMD EPYC, Intel Xeon)."]}